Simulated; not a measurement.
{"material": "amorphous SiO₂/largely crystalline HfO₂ with an oxide layer of 50% Li and 50% Sc", "family": "dipole layers between amorphous silica and largely crystalline hafnia", "design": {"dopant": "Sc", "codopant": "Li", "share": 50}, "added_cations_1e14_per_cm2": {"Li": 3.63, "Sc": 3.63}, "method": "Learned potentials made this structure. NEP89 quenched the two films, and PET-MAD relaxed them, and then, with every mass set to 25 u, melted the middle of the stack at 5000 K, held it at 3200 K for 4.5 ps, cooled it to 1400 K in 9 ps and then to 100 K, and relaxed it. r²SCAN at 500 eV (PAW, Γ point, dipole correction) then relaxed it for up to 12 steps, towards 0.12 eV/Å. Atoms tagged 0 stayed where the potentials put them, and those tagged 2 moved as one body. The undoped stacks' and crystalline oxides' values were calculated beforehand in the DFT code, with the same PAW files. A threshold shift is the vacuum step of a blank, which is the same stack with a layer of HfO₂, less this stack's.", "check_against_measurements": "This method missed its check: for six elements, differences between mean shifts were 0.32 V off, where 0.25 was allowed and predicting no change gives 0.44. That supports a large change's direction, and not its size. The other quantities are unchecked. No measured shift was compared for Li. Measured with Sc alone, in other stacks: −0.05 V for a whole film of its oxide, with fixed charge taken out (Adachi et al., ECS Transactions 11(4), 157, 2007).", "limits": "There is no silicon channel, gate metal or fixed charge, and the layer was put at the interface by hand. The potentials have no explicit long-range electrostatics. PET-MAD's energies favour large dipoles more than r²SCAN's do, so it probably exaggerates differences between layers. The slab's free faces can set its gap. The melt's height is fixed by an assumed volume for each oxide, which the added thickness mostly repeats.", "note": "This is one small glass. Its step scatters from glass to glass by 0.6 to 1.2 V, depending on the layer, so only the mean of many is a prediction. A state's shares are as the DFT code divides it among the atoms, and another division would give other shares.", "zero_of_the_shifts": "The blank only adds HfO₂ to HfO₂, which should shift nothing, yet its vacuum step lies 0.26 ± 0.05 V from that of the stack with no layer, for an unknown cause. So the zero of these shifts is unsure by about that much, and those from the blank were mostly more negative than the measured ones.", "threshold_shift_of_all_cells_V": {"mean": -0.654, "standard_error": 0.082, "cells": 128, "mean_from_the_stack_with_no_layer": -0.389}, "r2SCAN": {"vacuum_step_hafnia_less_silica_eV": -0.009, "slab_gap_eV": 4.125, "highest_filled_state_shares": {"Si": 0.02, "O": 0.95, "Hf": 0.02, "Li": 0.0, "Sc": 0.01}, "lowest_empty_state_shares": {"Si": 0.01, "O": 0.41, "Hf": 0.57, "Li": 0.0, "Sc": 0.0}, "threshold_shift_V": -1.517, "largest_force_left_eV_per_angstrom": 0.117, "dopants": {"Li": {"effective_coordination_number": 2.93, "oxygen_bond_angstrom": 1.946, "share_of_its_oxygens_on_Si": 0.58, "share_of_its_oxygens_on_Hf": 0.42}, "Sc": {"effective_coordination_number": 5.04, "oxygen_bond_angstrom": 2.099, "share_of_its_oxygens_on_Si": 0.44, "share_of_its_oxygens_on_Hf": 0.56}}, "Si_O_Si_bridges": 42, "oxygens_on_one_Si": 12, "O_O_bonds": 0}, "structure_from_the_learned_potentials": {"cell_angstrom": [10.5, 10.5, 28.0], "elements": "Si Si O O Si O Si O Si Si O O O O O O Si O O Si O O Si O O O O O Si O O O O Si O O Si Si O O Si O Si Si O O Si Si O O O O O O Si O O O O O O O Si O O Si O Si Si O O Si O O O Hf Hf O Hf Hf O Hf Hf O O O O O O Hf O O O O O O O O O Hf Hf O O O Hf Hf O O O Hf O O O O Hf O Hf O O Hf Hf O Hf Hf Hf Hf O O O O O Hf O Hf O O O O O Hf O O O Hf Li O Li O O Sc O O O Sc O O Li Sc Li Sc", "tags": "1010111100011110001000011011000000011001111000111010100111000110000100011122122211121221221112212221211211121222212111221211212111222211212111221111111111111111", "positions_angstrom": [[0.852, 3.239, 12.146], [3.743, 7.962, 6.152], [7.957, 8.902, 11.667], [6.683, 7.696, 8.046], [8.717, 7.533, 11.943], [1.225, 7.672, 9.527], [6.705, 9.913, 11.895], [2.692, 5.586, 9.164], [7.82, 4.75, 7.204], [2.595, 2.684, 7.481], [5.491, 1.182, 6.318], [2.38, 10.333, 11.313], [4.246, 6.139, 12.348], [5.734, 9.363, 13.052], [6.002, 9.965, 10.42], [7.615, 5.301, 8.723], [2.109, 6.927, 8.461], [10.08, 1.79, 8.317], [6.138, 6.448, 10.517], [6.416, 6.373, 8.931], [4.412, 10.348, 8.28], [3.906, 3.559, 7.8], [4.159, 0.345, 6.744], [7.264, 0.809, 12.51], [6.756, 5.907, 15.015], [9.396, 4.462, 7.041], [6.264, 4.522, 12.537], [4.281, 1.405, 10.49], [6.806, 7.455, 6.435], [1.114, 6.364, 7.329], [6.284, 1.548, 8.814], [2.072, 2.208, 8.917], [2.573, 7.153, 5.299], [4.028, 4.717, 8.921], [5.128, 5.672, 8.268], [0.21, 3.532, 10.506], [10.162, 8.083, 9.571], [6.64, 1.864, 7.249], [7.368, 5.939, 6.179], [2.256, 2.478, 11.808], [0.75, 10.274, 11.479], [1.202, 4.653, 12.807], [6.996, 7.227, 16.111], [9.496, 8.738, 6.507], [3.752, 9.564, 5.851], [1.523, 3.654, 6.808], [3.238, 1.188, 11.702], [0.555, 2.177, 9.572], [4.623, 4.308, 10.386], [0.493, 5.216, 5.112], [7.734, 6.494, 12.632], [6.892, 3.44, 6.972], [3.973, 1.093, 13.122], [9.544, 8.254, 8.068], [1.056, 6.641, 5.737], [9.244, 6.99, 10.407], [10.318, 9.306, 10.572], [0.267, 1.132, 10.74], [3.296, 7.754, 7.716], [2.926, 1.389, 6.59], [8.011, 1.134, 6.851], [0.495, 10.065, 13.056], [5.302, 5.345, 11.478], [10.473, 7.84, 5.554], [5.292, 7.533, 5.819], [9.605, 1.288, 6.823], [10.063, 10.273, 6.442], [5.226, 0.545, 9.522], [0.107, 3.94, 6.104], [7.954, 8.522, 5.964], [10.096, 2.412, 5.715], [7.311, 5.272, 13.586], [0.953, 6.228, 15.068], [5.542, 9.047, 19.18], [1.839, 3.998, 21.072], [8.559, 0.497, 22.453], [6.261, 1.735, 17.134], [4.557, 7.502, 20.878], [3.312, 0.499, 22.463], [5.973, 2.248, 21.353], [2.168, 1.755, 15.388], [1.443, 9.404, 17.507], [2.135, 2.12, 17.358], [9.81, 4.001, 20.867], [4.145, 3.97, 14.597], [9.808, 0.5, 20.871], [4.608, 2.252, 22.829], [4.096, 2.751, 16.95], [4.558, 0.502, 20.875], [0.726, 5.749, 21.353], [0.68, 5.897, 19.191], [0.279, 0.882, 17.07], [8.766, 2.809, 18.52], [9.807, 7.5, 20.868], [1.838, 7.501, 21.073], [7.096, 8.565, 15.284], [9.856, 2.251, 22.827], [7.416, 9.25, 22.877], [7.416, 5.745, 22.882], [0.872, 8.049, 14.16], [5.973, 9.249, 21.355], [3.623, 5.398, 17.951], [1.161, 9.505, 15.537], [2.165, 2.249, 22.888], [9.568, 7.265, 18.636], [9.468, 0.852, 18.59], [2.864, 7.958, 17.916], [2.166, 9.25, 22.888], [2.716, 0.357, 18.094], [3.31, 7.499, 22.465], [7.088, 0.499, 21.062], [4.558, 4.006, 20.878], [1.838, 0.499, 21.075], [6.461, 2.075, 14.962], [0.725, 2.248, 21.357], [7.796, 0.537, 17.614], [7.103, 4.152, 18.852], [5.99, 5.774, 19.299], [9.857, 9.245, 22.828], [8.562, 7.495, 22.454], [10.362, 4.054, 18.776], [7.415, 2.246, 22.876], [4.198, 1.983, 14.869], [4.693, 7.357, 18.7], [0.724, 9.248, 21.356], [1.928, 6.112, 17.002], [7.088, 3.999, 21.063], [5.614, 6.88, 16.921], [8.759, 5.356, 18.757], [10.387, 2.383, 13.16], [7.085, 7.497, 21.069], [3.31, 3.999, 22.464], [9.857, 5.746, 22.824], [8.561, 3.996, 22.452], [10.432, 9.368, 18.961], [0.425, 7.528, 17.242], [4.608, 5.75, 22.839], [6.119, 2.349, 19.145], [2.165, 5.75, 22.884], [4.754, 4.882, 16.363], [9.994, 7.526, 12.875], [1.171, 4.082, 17.212], [4.61, 9.251, 22.834], [5.971, 5.746, 21.36], [10.314, 4.978, 14.123], [0.738, 2.242, 19.205], [4.28, 10.488, 19.1], [8.834, 0.759, 14.79], [2.51, 7.679, 13.328], [2.798, 5.658, 13.702], [6.504, 3.879, 17.0], [8.498, 4.247, 13.889], [5.13, 0.419, 16.075], [6.672, 10.326, 14.666], [3.37, 6.169, 15.585], [8.178, 7.3, 17.219], [9.416, 5.052, 10.025], [8.189, 2.199, 13.647], [4.264, 8.111, 12.783], [0.299, 0.799, 14.731]]}, "structure_after_r2SCAN": {"cell_angstrom": [10.5, 10.5, 28.0], "elements": "Si Si O O Si O Si O Si Si O O O O O O Si O O Si O O Si O O O O O Si O O O O Si O O Si Si O O Si O Si Si O O Si Si O O O O O O Si O O O O O O O Si O O Si O Si Si O O Si O O O Hf Hf O Hf Hf O Hf Hf O O O O O O Hf O O O O O O O O O Hf Hf O O O Hf Hf O O O Hf O O O O Hf O Hf O O Hf Hf O Hf Hf Hf Hf O O O O O Hf O Hf O O O O O Hf O O O Hf Li O Li O O Sc O O O Sc O O Li Sc Li Sc", "tags": "1010111100011110001000011011000000011001111000111010100111000110000100011122122211121221221112212221211211121222212111221211212111222211212111221111111111111111", "positions_angstrom": [[0.808, 3.349, 12.056], [3.743, 7.962, 6.152], [7.962, 9.022, 11.634], [6.683, 7.696, 8.046], [8.675, 7.63, 11.902], [1.213, 7.644, 9.54], [6.671, 9.991, 11.821], [2.69, 5.581, 9.15], [7.82, 4.75, 7.204], [2.595, 2.684, 7.481], [5.491, 1.182, 6.318], [2.305, 10.434, 11.233], [4.219, 6.239, 12.271], [5.656, 9.464, 12.941], [5.984, 9.948, 10.344], [7.615, 5.301, 8.723], [2.109, 6.927, 8.461], [10.08, 1.79, 8.317], [6.135, 6.468, 10.502], [6.416, 6.373, 8.931], [4.412, 10.348, 8.28], [3.906, 3.559, 7.8], [4.159, 0.345, 6.744], [7.166, 0.928, 12.382], [6.65, 6.087, 14.912], [9.396, 4.462, 7.041], [6.25, 4.593, 12.516], [4.265, 1.438, 10.459], [6.806, 7.455, 6.435], [1.114, 6.364, 7.329], [6.284, 1.548, 8.814], [2.072, 2.208, 8.917], [2.573, 7.153, 5.299], [4.028, 4.717, 8.921], [5.128, 5.672, 8.268], [0.192, 3.622, 10.411], [10.163, 8.101, 9.558], [6.64, 1.864, 7.249], [7.368, 5.939, 6.179], [2.21, 2.571, 11.725], [0.681, 10.364, 11.403], [1.136, 4.784, 12.665], [6.837, 7.435, 15.951], [9.496, 8.738, 6.507], [3.752, 9.564, 5.851], [1.523, 3.654, 6.808], [3.18, 1.265, 11.643], [0.544, 2.235, 9.547], [4.62, 4.324, 10.387], [0.493, 5.216, 5.112], [7.677, 6.609, 12.584], [6.892, 3.44, 6.972], [3.887, 1.16, 13.068], [9.544, 8.254, 8.068], [1.056, 6.641, 5.737], [9.196, 7.056, 10.382], [10.314, 9.402, 10.44], [0.177, 1.237, 10.729], [3.296, 7.754, 7.716], [2.926, 1.389, 6.59], [8.011, 1.134, 6.851], [0.371, 10.167, 12.957], [5.276, 5.394, 11.461], [10.473, 7.84, 5.554], [5.292, 7.533, 5.819], [9.605, 1.288, 6.823], [10.063, 10.273, 6.442], [5.208, 0.562, 9.51], [0.107, 3.94, 6.104], [7.954, 8.522, 5.964], [10.096, 2.412, 5.715], [7.265, 5.4, 13.553], [0.871, 6.383, 14.906], [5.348, 9.285, 18.958], [1.598, 4.218, 20.84], [8.318, 0.717, 22.222], [6.17, 1.956, 16.968], [4.317, 7.723, 20.646], [3.071, 0.72, 22.231], [5.732, 2.469, 21.121], [2.022, 1.983, 15.209], [1.313, 9.623, 17.332], [1.967, 2.347, 17.172], [9.569, 4.222, 20.635], [4.017, 4.164, 14.434], [9.568, 0.72, 20.639], [4.367, 2.473, 22.598], [3.92, 2.983, 16.788], [4.317, 0.723, 20.643], [0.485, 5.97, 21.121], [0.504, 6.12, 18.948], [0.126, 1.061, 16.858], [8.592, 3.011, 18.245], [9.566, 7.721, 20.636], [1.598, 7.722, 20.841], [6.985, 8.758, 15.112], [9.616, 2.472, 22.596], [7.176, 9.47, 22.645], [7.175, 5.965, 22.65], [0.842, 8.218, 14.047], [5.732, 9.47, 21.123], [3.448, 5.616, 17.798], [1.165, 9.721, 15.364], [1.925, 2.47, 22.657], [9.423, 7.495, 18.422], [9.308, 1.051, 18.378], [2.688, 8.162, 17.73], [1.926, 9.47, 22.656], [2.558, 0.591, 17.902], [3.07, 7.72, 22.233], [6.847, 0.719, 20.83], [4.317, 4.227, 20.646], [1.597, 0.72, 20.843], [6.338, 2.278, 14.784], [0.484, 2.469, 21.125], [7.65, 0.7, 17.412], [6.952, 4.387, 18.656], [5.809, 5.986, 19.066], [9.616, 9.466, 22.596], [8.321, 7.716, 22.222], [10.173, 4.264, 18.541], [7.174, 2.467, 22.644], [4.06, 2.187, 14.744], [4.514, 7.592, 18.498], [0.484, 9.469, 21.124], [1.763, 6.323, 16.849], [6.848, 4.22, 20.831], [5.435, 7.127, 16.727], [8.598, 5.576, 18.541], [10.31, 2.532, 13.052], [6.844, 7.718, 20.838], [3.07, 4.219, 22.232], [9.616, 5.967, 22.593], [8.32, 4.217, 22.22], [10.292, 9.577, 18.785], [0.248, 7.771, 16.993], [4.367, 5.97, 22.607], [5.958, 2.56, 18.937], [1.924, 5.97, 22.652], [4.582, 5.083, 16.231], [9.969, 7.615, 12.792], [1.013, 4.291, 17.014], [4.369, 9.472, 22.602], [5.73, 5.967, 21.129], [10.26, 5.13, 14.0], [0.537, 2.452, 18.979], [4.14, 10.749, 18.854], [8.708, 0.94, 14.645], [2.432, 7.826, 13.15], [2.706, 5.803, 13.576], [6.347, 4.098, 16.812], [8.461, 4.401, 13.887], [5.005, 0.65, 15.936], [6.538, 10.523, 14.53], [3.249, 6.374, 15.432], [8.01, 7.514, 17.054], [9.392, 5.113, 10.021], [8.063, 2.371, 13.528], [4.231, 8.195, 12.696], [0.191, 0.968, 14.601]]}, "run_times": ["melt and quench of 2 cells with the learned potential PET-MAD, 64 runs (160 atoms): 2,253 to 5,041 s each on 4 vCPUs (AMD EPYC, Intel Xeon).", "r²SCAN relaxation, 128 runs (160 atoms): 98 to 742 s each on 16 vCPUs (AMD EPYC, Intel Xeon).", "HSE06 single point, 4 runs (160 atoms): 437 to 565 s each on 16 vCPUs (AMD EPYC)."]}